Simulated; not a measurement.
{"material": "amorphous Si₅₈Zn₂₇La₁₅ oxide", "nominal_atomic_percent": {"La": 5.65, "O": 62.34, "Si": 21.85, "Zn": 10.17}, "how_its_cells_were_made": "The learned potential PET-MAD-S 1.6 cooled 6 melts of about 100 atoms (starting temperature 3700 to 4000 K) at 80 to 88 K/ps, with its pressure corrected to DFT's, to 45% of their starting temperature, and then to 300 K in a few ps. VASP, in r²SCAN+rVV10 without spin, then relaxed each glass's atoms and volume at 0 K. Springs kept the hot anions from pairing. So fast a quench leaves more disorder than a real glass has, and the composition may really crystallise or unmix.", "cell": "Number 4 of 6. One cell's values scatter about the glass's.", "atoms_in_the_cell": {"La": 6, "O": 64, "Si": 22, "Zn": 11}, "structure": {"method": "A learned potential's quench, last relaxed in r²SCAN+rVV10 by our DFT code.", "cubic_cell_side_angstrom": 11.24, "positions_angstrom": {"La": [[11.14, 8.84, 10.07], [7.2, 1.85, 0.6], [0.88, 4.44, 5.33], [10.52, 3.66, 1.95], [4.67, 7.39, 6.44], [2.17, 10.59, 6.44]], "O": [[2.83, 5.92, 7.16], [8.52, 8.51, 2.91], [5.22, 6.2, 8.81], [6.8, 0.76, 7.8], [7.97, 3.39, 6.0], [11.2, 2.17, 6.81], [7.89, 2.73, 3.38], [6.94, 6.37, 1.87], [4.06, 10.76, 1.11], [0.11, 10.99, 5.66], [6.36, 9.55, 1.98], [4.7, 1.95, 11.2], [2.28, 9.27, 10.59], [1.29, 6.85, 0.55], [1.12, 10.44, 8.66], [2.96, 3.5, 5.65], [0.0, 8.87, 1.48], [2.55, 1.21, 4.32], [7.12, 7.49, 7.93], [11.13, 2.02, 9.49], [9.42, 0.26, 7.39], [1.17, 7.28, 8.7], [6.25, 4.17, 0.33], [6.57, 11.02, 10.95], [3.99, 6.19, 4.15], [4.59, 10.32, 3.68], [7.02, 4.26, 8.33], [7.32, 6.3, 10.44], [2.9, 5.33, 1.88], [5.92, 0.93, 2.33], [9.66, 7.33, 8.65], [6.03, 8.54, 10.04], [8.22, 8.98, 0.25], [5.02, 2.51, 4.6], [9.42, 1.46, 5.03], [10.73, 6.35, 2.49], [8.95, 8.4, 6.23], [3.77, 1.13, 6.58], [6.98, 10.79, 4.75], [5.46, 5.12, 6.45], [1.3, 3.3, 3.32], [0.83, 4.25, 0.44], [0.39, 6.48, 6.37], [2.45, 8.3, 6.45], [8.76, 4.96, 0.96], [10.01, 3.99, 4.4], [2.48, 0.64, 10.58], [3.05, 5.1, 10.54], [8.1, 9.95, 9.05], [0.76, 4.23, 8.2], [4.14, 7.7, 1.97], [9.62, 2.1, 0.5], [4.87, 9.83, 6.27], [6.09, 8.31, 4.6], [1.8, 7.43, 3.07], [8.64, 1.18, 9.66], [4.41, 3.73, 8.65], [8.7, 5.77, 6.82], [2.82, 1.75, 1.76], [10.63, 11.03, 10.91], [9.52, 3.71, 8.17], [3.71, 10.49, 8.63], [0.41, 0.99, 2.56], [8.72, 11.01, 1.96]], "Si": [[1.73, 1.78, 2.98], [5.64, 9.88, 4.87], [10.09, 1.23, 10.47], [10.98, 2.97, 8.23], [8.82, 2.93, 4.67], [7.26, 5.4, 0.57], [8.04, 9.59, 1.78], [3.21, 6.63, 2.8], [5.49, 4.72, 8.01], [8.16, 0.24, 8.4], [6.46, 7.12, 9.38], [3.52, 1.04, 0.5], [8.67, 7.34, 7.36], [8.27, 4.28, 7.3], [7.18, 9.68, 10.38], [2.45, 10.56, 9.6], [1.98, 5.32, 0.5], [1.67, 7.08, 7.17], [3.61, 2.06, 5.29], [0.56, 7.44, 1.95], [10.34, 0.83, 6.19], [5.25, 10.75, 2.24]], "Zn": [[2.66, 4.69, 8.66], [4.56, 4.44, 4.88], [8.27, 9.19, 4.73], [4.54, 3.81, 10.71], [5.94, 7.67, 2.78], [6.6, 1.45, 4.09], [3.41, 8.8, 0.67], [10.93, 5.94, 8.28], [8.89, 6.65, 2.27], [10.7, 10.85, 1.7], [5.07, 0.17, 7.7]]}}, "density": {"method": "The volume that VASP's r²SCAN+rVV10 gave after the learned potential's quench.", "known_error": "It was 4% from the measured density (root mean square) in 45 oxide glasses and dense films.", "g_per_cm3": 3.74}, "thermal_conductivity": {"method": "Calculated by the harmonic theory of Allen and Feldman, in r²SCAN+rVV10 without spin, by our plane-wave PAW DFT code. That relaxed the cell's atoms again at its volume, to 0.003 eV/Å, and found its force constants by perturbation theory, at 500 eV and Γ. They were interpolated to 4×4×4 wavevectors, with the long-ranged forces of the Born charges. A mode's diffusivity sums its couplings to the others by the heat flux, and we gave that sum's delta function a Gaussian's standard deviation of 1.2 meV, which is four spacings of the lower half of the modes. The modes have Bose–Einstein statistics, and the structure is frozen at every temperature. Anharmonicity, the long free paths of sound waves, any electrons' heat and a film's interfaces are left out.", "known_error": "It usually reads low, and it failed its check on films. For about 55 bulk oxide glasses at room temperature, it gave a median 0.8 of the measured value, and 0.65 to 1.1 for eight in ten. About a quarter of those were measured as diffusivities, which we multiplied by our own heat capacities. For 19 oxide and nitride films the median was 0.8 too, but that range was 0.5 to 1.6, and it predicted the changes between one laboratory's films no better than assuming none. In–Zn and In–Ga–Zn oxides read 0.45 to 0.75, and no oxide of Hf or Zr could be checked. Other temperatures are nearly unchecked, and the cold values can be much lower still, as Si₃N₄'s was at 100 K.", "at_300_k_w_per_m_k": 0.563, "along_x_y_and_z_at_300_k_w_per_m_k": [0.566, 0.592, 0.531], "by_temperature_w_per_m_k": {"100 K": 0.335, "150 K": 0.424, "200 K": 0.484, "250 K": 0.529, "300 K": 0.563, "400 K": 0.612, "500 K": 0.645, "600 K": 0.666}}, "dielectric_response": {"method": "Perturbation theory in r²SCAN+rVV10 by our DFT code, on a shifted 2×2×2 mesh, with the ions' part from the harmonic modes at Γ. One soft mode can dominate that part in a cell.", "known_error": "These weren't themselves checked against measurements. In 356 oxide cells both constants were a median 2% above those of a method in VASP, whose static constant erred by about 25% against measured oxides. That one was 1.6 to 1.8 times too high for five of nine films with much La or Zr, and only 0.4 to 0.6 of the four highest measured constants, those of Nb₂O₅, SrTa₂O₆, LaLuO₃ and a bismuth borate.", "electronic_dielectric_constant": 2.81, "static_dielectric_constant": 8.17, "mean_born_charges_e": {"La": 3.95, "O": -1.8, "Si": 3.13, "Zn": 2.06}}, "run_times": ["r²SCAN+rVV10 relaxation, perturbation theory with a field and Allen–Feldman sums in our DFT code (103 atoms): 520 s on 16 vCPUs (AMD EPYC)."]}